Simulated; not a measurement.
{"formula": "Pd12Sn3Bi", "space_group": "P4/mmm", "property": "Mössbauer parameters", "of": {"nucleus": "119Sn"}, "method": {"name": "r²SCAN", "program": "dft", "known_error": "In our tests its isomer shifts missed 27 measured ones by 0.12 mm/s on average, and its splittings were typically a quarter off, and too large for tin(II)."}, "notes": ["The parameters are for atoms at rest. Velocities are for the γ ray of 23.87 keV. The splitting has the sign of eQVzz, for the excited level's tabulated quadrupole moment Q of −132 mb (Stone, IAEA, INDC(NDS)-0833, 2021). A site's number counts its element's sites in the structure's order.", "The isomer shift is against CaSnO₃ or SnO₂, from the density at the nucleus by a straight line that is fitted to the measured shifts of 27 sites. How well it ranks similar crystals hasn't been tested.", "Spin–orbit coupling is left out, which can move the gradients at and beside Sn and Bi. In our tests it moved some heavy elements' by next to nothing, and Bi's in Bi₂Se₃ by over half."], "structure": {"cell": {"a": 4.03, "c": 16.074}, "sites": [["Pd", "1a", 0, 0, 0], ["Pd", "1b", 0, 0, 0.5], ["Pd", "2g", 0, 0, 0.2476], ["Pd", "4i", 0, 0.5, 0.1236], ["Pd", "4i", 0, 0.5, 0.3693], ["Sn", "1c", 0.5, 0.5, 0], ["Sn", "2h", 0.5, 0.5, 0.2453], ["Bi", "1d", 0.5, 0.5, 0.5]], "relaxed_in": "r²SCAN", "starting_structure": "a calculated one from the Alexandria database"}, "values": {"sites": {"Sn1": {"isomer_shift_mm_per_s": 1.7, "quadrupole_splitting_mm_per_s": 0.0, "Vzz_1e21_V_per_m2": 0.014, "asymmetry": 0, "Vzz_axis": "along c"}, "Sn2": {"isomer_shift_mm_per_s": 1.7, "quadrupole_splitting_mm_per_s": 0.06, "Vzz_1e21_V_per_m2": -0.76, "asymmetry": 0, "Vzz_axis": "along c"}}, "mean_isomer_shift_mm_per_s": 1.7}, "ground_state": {"method": "r²SCAN", "program": "dft", "energy_above_hull_meV_per_atom": 1, "magnetic_order": "none"}, "notes_on_the_results": {"notes": ["At Sn2, a coarser mesh of k-points changes the quadrupole splitting by 0.01 mm/s.", "By Löwdin's projections, Sn1's valence shell holds 1.43 s and 2.48 p electrons, of which the p orbital along the axis of Vzz holds 0.82 electrons, and the two across it 0.83 each on average; Sn2's valence shell holds 1.43 s and 2.48 p electrons, of which the p orbital along the axis of Vzz holds 0.83 electrons, and the two across it 0.82 each on average. These counts move charge from anions to cations, so they compare only between sites with like neighbours, and to about 0.03 electron. In our tests an imbalance of under 0.2 electron followed the gradient poorly. In a few test crystals an s electron was worth about +3.6 mm/s of shift, and a p electron −0.4."]}, "run_times": {"this_property": ["r²SCAN single point with electric field gradients (16 atoms, 726 k-points): 24 s on 16 vCPUs (Intel Xeon).", "r²SCAN single point with electric field gradients (16 atoms, 324 k-points): 31 s on 4 vCPUs (AMD EPYC).", "r²SCAN single point (16 atoms, 864 k-points): 35 s on 16 vCPUs (AMD EPYC).", "Together these used 18 vCPU-minutes."]}}